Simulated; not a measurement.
{"what": "The least recoil energy that knocks Si off a surface, as in sputtering and in the ion step of plasma atomic layer etching", "surface": "Si(111), with one H on each top Si atom, then modified (added HF: 3 in the cell, or 2.6 per nm²)", "kick": "It's given to the Si atom, and not to the ligands that hang on it, along the outward normal.", "series": "Other records change the material, its ending, the modifier, its coverage, the kicked atoms or the angle.", "method": "Born–Oppenheimer molecular dynamics in plane-wave PAW DFT, with r²SCAN in VASP, a cutoff of 400 eV and no dipole correction. It has a shifted 2×2 mesh, Gaussian smearing of 0.08 eV, whose free energy it follows, and the PAW files F, H and Si.", "search": "The kicked atoms are given one common velocity, and the rest start still, at 0 K. Velocity Verlet moves them on VASP's forces, with no thermostat and a time step that keeps each move under about 0.1 Å. As bonds stretch, the electrons are solved again from spin-polarised starts, and a lower state is taken. A trial near the threshold then goes back to about where that state became the lower. The energy that it still gains is added to the outward motion of the kicked atoms and their ligands. A trial ends once the leading atom has turned back, or has come clear, with whatever it carries, by 2.5 Å more than the covalent radii's sum and at least 4 Å, or by 0.8 Å less once it's over the whole slab and pulled by under 0.2 eV/Å. One that does neither in 1.6 ps or 700 steps, or that nears the slab's next image, counts as not leaving. One that is clear counts as leaving if it has energy to spare. That is its kinetic energy along the normal, less the binding that remains and the numerical drift of the total energy, of which a hot molecule, or one with atoms that weren't kicked, is charged only its rise's share. The binding comes from the slab and the fragment calculated apart, each neutral and as it stands. Kicks are tried until one that takes it off and one that doesn't lie within 6%. That assumes that a stronger kick never does less, which can fail where the atom runs into others or can take them with it. Where that seemed likely, a weaker kick was tried too.", "limits": "This is one site and one direction, and counts only the first flight. What leaves is taken to be neutral, and the electrons stay in their lowest state that was found. Their total spin is free to change, which a real flight may be too quick for, and would then cost more. There are no vibrations, which would spread the threshold, and no spin–orbit coupling, which would lower it for a heavy open-shell atom. It isn't the ion energy at which sputtering begins, since an ion passes on only part of its energy, and that has to be turned outwards.", "check_against_measurements": "Three thresholds in r²SCAN were checked against electron-beam damage. A threshold's largest part is the energy to free an atom, which was checked by 24 elements' cohesive energies, without zero-point or spin–orbit terms. In r²SCAN those are a mean of 0.36 eV (6%) off, and the differences between elements 0.51 eV (25%), of which 94% have the right sign. The three thresholds meet the marks that were set beforehand, but those differences miss theirs, of 20%, so a comparison between elemental solids is rough. Si's own cohesive energy is 4.67 eV, 0.2% over its sublimation enthalpy at 298 K (CODATA, 1989). Its bonds to other elements weren't checked.", "slab": "F₃H₂₁Si₅₄, over 115 Å². The slab was cut from the bulk crystal, with 3 bilayers and an H-capped back. The lowest bilayer and its H are held. The modified layer is the lowest, in r²SCAN+rVV10 in our DFT code, of those that learned potentials proposed after 7,464 trial structures. A plasma leaves a layer that is less ordered, and often thicker. Its lattice is r²SCAN+rVV10's, from our DFT code. Its free atoms were relaxed in r²SCAN in VASP, to a largest force of 0.04 eV/Å.", "threshold_in_r²SCAN": {"no_threshold": "The search stopped early, as it reached its limit of trials. The threshold lies between 5.419 and 5.777 eV."}, "the_kicked_atoms": {"about": "In r²SCAN, before the kick. Bonds are judged by distance, up to 1.25 times the covalent radii's sum, but none is counted between a compound's cations, and only one for an H on a non-metal. Bader's charges scatter by about 0.1 e between like atoms, and divide a bond between the host's own atoms unreliably.", "kicked_mass_Da": 28.1, "depth_of_the_Si_under_the_highest_atom_Å": 0.65, "bonds_to_the_rest_Å": {"Si–Si": [2.32], "Si–F": [1.59, 1.59, 1.59]}, "Bader_charges_e": {"the_kicked_Si": 2.08, "mean_of_the_atoms_that_hold_it": {"F": -0.84, "Si": 0.86}}, "the_slab's_gap_on_these_k_points_eV": 1.56}, "frozen_removal_energy": {"about": "The energy to take the kicked atoms far away with every atom frozen, theirs and the slab's, as single points on the r²SCAN structure. The slab and the free atoms are each neutral, and each the lowest that a few starting spins led to. The other methods start from r²SCAN's electronic states, and only rVV10 has long-range dispersion. Nothing relaxes, so it's more than a desorption energy.", "eV": {"r²SCAN": 17.95, "r²SCAN+rVV10": 18.07, "PBEsol": 17.79, "RPBE": 16.24, "HSE06": 18.09}, "the_methods": "agree that it costs energy", "spread_eV": 1.86, "spread_%_of_r²SCAN's": 10.3, "moments_in_r²SCAN_μB": {"free Si": 2, "the slab that is left": 1.94}}, "trials_in_r²SCAN": [{"kick_eV": 3.938, "outcome": "the Si turned back", "after_fs": 166, "steps_calculated": 111, "highest_rise_of_its_centre_with_any_ligands_still_near_it_Å": 1.07, "drift_of_the_total_energy_%_of_the_kick": 7.6}, {"kick_eV": 5.084, "outcome": "the Si turned back", "after_fs": 170, "steps_calculated": 116, "highest_rise_of_its_centre_with_any_ligands_still_near_it_Å": 1.26, "gained_by_changes_of_spin_state_eV": 0.04, "drift_of_the_total_energy_%_of_the_kick": 5.4}, {"kick_eV": 5.419, "outcome": "the Si turned back", "after_fs": 174, "steps_calculated": 120, "highest_rise_of_its_centre_with_any_ligands_still_near_it_Å": 1.34, "gained_by_changes_of_spin_state_eV": 0.07, "drift_of_the_total_energy_%_of_the_kick": 6.4}, {"kick_eV": 5.777, "outcome": "SiF₃ leaves", "after_fs": 121, "steps_calculated": 90, "highest_rise_of_its_centre_with_any_ligands_still_near_it_Å": 1.98, "kinetic_energy_along_the_normal_eV": 0.99, "binding_that_remains_eV": 0.06, "spare_eV": 0.9, "gained_by_changes_of_spin_state_eV": 0.03, "drift_of_the_total_energy_%_of_the_kick": 1.6}, {"kick_eV": 6.564, "outcome": "SiF₃ leaves", "after_fs": 104, "steps_calculated": 78, "highest_rise_of_its_centre_with_any_ligands_still_near_it_Å": 2.02, "kinetic_energy_along_the_normal_eV": 1.48, "binding_that_remains_eV": 0.06, "spare_eV": 1.39, "gained_by_changes_of_spin_state_eV": 0.05, "drift_of_the_total_energy_%_of_the_kick": 1.7}, {"kick_eV": 10.94, "outcome": "SiF₃ leaves", "after_fs": 73, "steps_calculated": 67, "highest_rise_of_its_centre_with_any_ligands_still_near_it_Å": 1.9, "kinetic_energy_along_the_normal_eV": 2.57, "binding_that_remains_eV": 0.08, "spare_eV": 2.47, "gained_by_changes_of_spin_state_eV": 0.16, "drift_of_the_total_energy_%_of_the_kick": 0.3}, {"kick_eV": 15.09, "outcome": "SiF₃ leaves", "after_fs": 69, "steps_calculated": 67, "highest_rise_of_its_centre_with_any_ligands_still_near_it_Å": 2.08, "drift_of_the_total_energy_%_of_the_kick": 0.3}, {"kick_eV": 18.69, "outcome": "SiF₃ leaves", "after_fs": 64, "steps_calculated": 67, "highest_rise_of_its_centre_with_any_ligands_still_near_it_Å": 2.16, "kinetic_energy_along_the_normal_eV": 4.14, "binding_that_remains_eV": 0.38, "spare_eV": 3.75, "gained_by_changes_of_spin_state_eV": 0.03, "drift_of_the_total_energy_%_of_the_kick": 0.2}, {"kick_eV": 20.8, "outcome": "SiF₃ leaves", "after_fs": 69, "steps_calculated": 73, "highest_rise_of_its_centre_with_any_ligands_still_near_it_Å": 2.47, "kinetic_energy_along_the_normal_eV": 4.67, "binding_that_remains_eV": 0.8, "spare_eV": 3.83, "gained_by_changes_of_spin_state_eV": 0.05, "drift_of_the_total_energy_%_of_the_kick": 0.5}, {"kick_eV": 21.94, "outcome": "SiF₃ leaves", "after_fs": 68, "steps_calculated": 74, "highest_rise_of_its_centre_with_any_ligands_still_near_it_Å": 2.49, "kinetic_energy_along_the_normal_eV": 5.03, "binding_that_remains_eV": 0.59, "spare_eV": 4.39, "gained_by_changes_of_spin_state_eV": 0.07, "drift_of_the_total_energy_%_of_the_kick": 0.6}, {"kick_eV": 23.15, "outcome": "SiF₃ leaves", "after_fs": 76, "steps_calculated": 82, "highest_rise_of_its_centre_with_any_ligands_still_near_it_Å": 2.84, "kinetic_energy_along_the_normal_eV": 5.26, "binding_that_remains_eV": 0.39, "spare_eV": 4.87, "gained_by_changes_of_spin_state_eV": 0.05, "drift_of_the_total_energy_%_of_the_kick": 0.1}, {"kick_eV": 25.43, "outcome": "Si leaves", "after_fs": 82, "steps_calculated": 86, "highest_rise_of_its_centre_with_any_ligands_still_near_it_Å": 6.39, "kinetic_energy_along_the_normal_eV": 4.3, "binding_that_remains_eV": 0.57, "spare_eV": 3.69, "gained_by_changes_of_spin_state_eV": 0.07, "drift_of_the_total_energy_%_of_the_kick": 0.2}], "the_slowest_flight_that_left": {"about": "In r²SCAN, after the kick of 5.777 eV. The rise, the kinetic energy and the pull are along the normal, for the centre of mass of the kicked atoms with any ligands that hung on them, less any that have broken away. Their moment is that within the PAW spheres, which hold only part of it.", "columns": ["fs", "rise_Å", "kinetic_energy_eV", "the_cell's_potential_energy_eV", "pull_back_eV_per_Å", "moment_μB"], "rows": [[26.73, 0.51, 1.3, 4.3, 0.91, 0.32], [58.23, 1.02, 1.1, 3.55, -0.05, 0.41], [89.73, 1.5, 0.99, 4.08, 0.1, 0.28]], "hardest_pull_eV_per_Å": 1.72, "at_a_rise_of_Å": 0.18, "as_SiF₃_comes_clear": {"angle_from_the_normal_deg": 1, "kinetic_energy_of_its_sideways_motion_eV": 0.0, "kinetic_energy_of_its_rotation_and_vibration_eV": 0.43, "kinetic_energy_of_the_slab_eV": 0.17, "largest_move_of_an_atom_of_the_slab_Å": 3.11}}, "tests_of_the_method": {"The frozen removal energy in r²SCAN on a Γ-centred 3×3 mesh": {"eV": 17.95, "difference_eV": 0.0, "difference_%": 0.0}}, "structure": {"about": "In Å, with atoms counted from 0.", "cell": [[11.531, 0.0, 0.0], [-5.766, 9.986, 0.0], [0.0, 0.0, 25.6]], "symbols": ["Si", "Si", "Si", "Si", "Si", "Si", "Si", "Si", "Si", "Si", "Si", "Si", "Si", "Si", "Si", "Si", "Si", "Si", "H", "H", "H", "H", "H", "H", "H", "H", "H", "Si", "Si", "Si", "Si", "Si", "Si", "Si", "Si", "Si", "Si", "Si", "Si", "Si", "Si", "Si", "Si", "Si", "Si", "Si", "Si", "Si", "Si", "Si", "Si", "Si", "Si", "H", "H", "H", "H", "F", "F", "H", "F", "Si", "Si", "Si", "Si", "Si", "Si", "Si", "Si", "Si", "Si", "H", "H", "H", "H", "H", "H", "H"], "positions": [[1.922, 7.767, 3.496], [5.766, 1.11, 3.496], [3.844, 4.438, 3.496], [5.766, 7.767, 3.496], [9.609, 1.11, 3.496], [7.687, 4.438, 3.496], [-1.922, 7.767, 3.496], [1.922, 1.11, 3.496], [0.0, 4.438, 3.496], [0.0, 6.658, 4.28], [3.844, 0.0, 4.28], [1.922, 3.329, 4.28], [3.844, 6.658, 4.28], [7.687, 0.0, 4.28], [5.766, 3.329, 4.28], [-3.844, 6.658, 4.28], [0.0, 0.0, 4.28], [-1.922, 3.329, 4.28], [1.922, 7.767, 2.0], [5.766, 1.11, 2.0], [3.844, 4.438, 2.0], [5.766, 7.767, 2.0], [9.609, 1.11, 2.0], [7.687, 4.438, 2.0], [-1.922, 7.767, 2.0], [1.922, 1.11, 2.0], [0.0, 4.438, 2.0], [3.836, 6.654, 6.63], [7.684, -0.002, 6.636], [5.762, 3.327, 6.638], [-3.844, 6.653, 6.624], [-5.769, 9.987, 6.623], [-1.921, 3.328, 6.64], [-0.002, 6.654, 6.631], [3.863, 0.011, 6.608], [1.919, 3.328, 6.631], [1.918, 5.544, 7.425], [-0.009, 8.87, 7.421], [3.834, 2.213, 7.424], [5.763, 5.554, 7.415], [3.847, 8.872, 7.414], [7.686, 2.217, 7.426], [-1.927, 5.555, 7.422], [-3.821, 8.889, 7.341], [0.006, 2.209, 7.422], [5.753, 5.512, 9.765], [3.81, 8.883, 9.764], [7.68, 2.215, 9.778], [-5.952, 7.657, 10.658], [-0.012, 8.881, 9.772], [3.841, 2.206, 9.774], [5.76, 1.105, 10.55], [5.404, 7.562, 12.972], [-2.86, 8.303, 11.182], [5.76, 1.104, 12.043], [-3.755, 8.928, 8.828], [-4.686, 8.381, 10.466], [-4.902, 6.786, 13.622], [5.409, 9.013, 13.619], [7.682, 9.999, 11.152], [4.091, 6.838, 13.492], [-1.938, 5.545, 9.772], [-0.011, 2.206, 9.772], [1.905, 5.538, 9.778], [3.839, 4.418, 10.514], [1.904, 7.773, 10.512], [7.683, 4.432, 10.55], [9.602, 1.107, 10.55], [-0.032, 4.419, 10.507], [-1.612, 7.581, 10.87], [1.913, 1.46, 10.865], [-0.985, 7.223, 12.174], [3.864, 4.407, 12.005], [9.602, 1.099, 12.042], [7.675, 4.433, 12.041], [1.917, 2.16, 12.18], [-0.044, 4.411, 11.999], [1.904, 7.803, 12.003]], "held_atoms": [0, 1, 2, 3, 4, 5, 6, 7, 8, 9, 10, 11, 12, 13, 14, 15, 16, 17, 18, 19, 20, 21, 22, 23, 24, 25, 26], "kicked_atoms": [52], "direction_of_the_kick": [0, 0, 1], "moves_of_over_0.2_Å_by_the_end_of_the_trial_at_5.777_eV": {"Si 48": [-0.15, -0.08, 0.27], "Si 52": [-0.03, -0.02, 2.66], "H 53": [-0.15, -0.03, -0.21], "H 56": [-2.37, -1.36, 1.48], "F 57": [0.18, -0.09, 1.63], "F 58": [0.03, 0.2, 1.63], "H 59": [-0.1, -0.1, -0.17], "F 60": [-0.17, -0.09, 1.66], "H 71": [-0.21, 0.05, -0.02]}}, "run_times": ["r²SCAN relaxation in VASP (78 atoms): 417 s on 32 vCPUs (AMD EPYC).", "single point in VASP (r²SCAN), 13 runs (74 to 78 atoms): 92 to 1,099 s each on 32 vCPUs (AMD EPYC, Intel Xeon).", "single points of a free atom or molecule in VASP, in several spin states (r²SCAN), 9 runs (1 to 4 atoms): 33 to 271 s each on 16 vCPUs (AMD EPYC, Intel Xeon).", "a leg of a r²SCAN trajectory in VASP, 33 runs (78 atoms): 1,090 to 5,445 s each on 32 vCPUs (AMD EPYC, Intel Xeon).", "single points in VASP (r²SCAN, r²SCAN+rVV10, PBEsol, RPBE), 2 runs (77 to 78 atoms): 142 to 1,088 s each on 32 vCPUs (AMD EPYC).", "single points of a free atom or molecule in VASP, in several spin states (r²SCAN, r²SCAN+rVV10, PBEsol, RPBE) (1 atoms): 51 s on 16 vCPUs (AMD EPYC).", "r²SCAN single point in VASP, with Bader's charges by critic2 (78 atoms): 123 s on 32 vCPUs (Intel Xeon).", "single points in VASP (r²SCAN, HSE06), 2 runs (77 to 78 atoms): 759 to 2,583 s each on 32 vCPUs (AMD EPYC, Intel Xeon).", "single points of a free atom or molecule in VASP, in several spin states (r²SCAN, HSE06) (1 atoms): 46 s on 16 vCPUs (AMD EPYC)."]}